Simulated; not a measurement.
{"material": "amorphous Al₄₅Sr₃₃Hf₂₂ oxide", "nominal_atomic_percent": {"Al": 18.4, "Hf": 9.0, "O": 59.1, "Sr": 13.5}, "how_its_cells_were_made": "The learned potential PET-MAD-S 1.6 cooled 6 melts of about 98 atoms (starting temperature 3800 to 4400 K) at 84 to 97 K/ps, with its pressure corrected to DFT's, to 45% of their starting temperature, and then to 300 K in a few ps. VASP, in r²SCAN+rVV10 without spin, then relaxed each glass's atoms and volume at 0 K. Springs kept the hot anions from pairing. So fast a quench leaves more disorder than a real glass has, and the composition may really crystallise or unmix.", "cell": "Number 3 of 6. One cell's values scatter about the glass's.", "atoms_in_the_cell": {"Al": 18, "Hf": 9, "O": 58, "Sr": 13}, "structure": {"method": "A learned potential's quench, last relaxed in r²SCAN+rVV10 by our DFT code.", "cubic_cell_side_angstrom": 10.958, "positions_angstrom": {"Al": [[5.33, 8.83, 0.8], [9.07, 5.47, 10.32], [10.72, 5.16, 4.57], [9.1, 3.61, 3.23], [4.9, 10.08, 6.77], [7.95, 9.5, 6.96], [0.38, 0.1, 1.9], [3.03, 1.26, 2.87], [6.2, 4.85, 0.38], [6.02, 7.49, 5.97], [1.01, 5.61, 10.08], [1.3, 4.64, 7.26], [3.75, 6.39, 0.07], [2.14, 6.43, 4.73], [8.27, 6.35, 5.19], [8.27, 2.7, 0.14], [7.21, 3.33, 5.67], [5.15, 0.75, 0.76]], "Hf": [[4.68, 6.45, 3.16], [9.07, 4.42, 7.62], [1.54, 0.1, 7.53], [10.32, 10.06, 9.64], [3.95, 2.06, 5.81], [4.8, 4.85, 6.64], [8.24, 10.49, 1.2], [2.03, 9.36, 4.46], [9.62, 9.68, 4.12]], "O": [[3.04, 4.7, 7.54], [1.63, 4.07, 10.6], [0.95, 9.25, 8.75], [4.81, 5.19, 10.34], [8.93, 5.34, 3.73], [8.16, 2.65, 7.01], [7.94, 2.73, 4.22], [0.86, 6.03, 3.44], [3.27, 10.79, 3.89], [9.59, 9.17, 0.38], [8.68, 1.01, 10.63], [4.37, 10.19, 1.26], [10.61, 0.57, 8.2], [6.61, 0.74, 1.76], [5.19, 0.57, 5.83], [3.47, 2.59, 3.94], [9.75, 5.61, 6.07], [7.68, 7.79, 6.49], [4.01, 1.86, 1.5], [8.6, 10.46, 5.65], [8.87, 6.11, 8.69], [6.52, 6.67, 4.49], [6.58, 3.15, 0.12], [0.63, 10.91, 0.16], [5.55, 7.98, 2.3], [7.36, 4.98, 6.35], [9.44, 7.78, 4.54], [9.0, 3.74, 9.76], [2.17, 6.88, 10.44], [10.9, 3.51, 7.52], [3.85, 5.72, 4.96], [1.79, 7.8, 5.85], [4.99, 8.81, 5.56], [7.55, 5.95, 0.08], [3.35, 9.96, 7.55], [0.68, 9.54, 2.94], [1.39, 1.42, 2.36], [10.67, 3.46, 4.0], [5.26, 6.67, 7.35], [5.92, 5.18, 2.11], [1.28, 5.1, 5.61], [10.54, 5.97, 0.12], [2.19, 1.2, 9.0], [4.56, 7.91, 10.5], [9.72, 0.26, 2.57], [0.81, 5.94, 8.36], [8.95, 9.25, 8.38], [0.47, 10.21, 5.54], [7.98, 9.42, 2.94], [3.36, 5.91, 1.72], [4.91, 2.93, 7.5], [6.91, 9.26, 0.24], [4.97, 0.81, 10.01], [2.08, 1.54, 6.25], [2.92, 7.74, 3.56], [6.4, 9.93, 7.69], [5.51, 3.5, 5.19], [9.05, 3.32, 1.54]], "Sr": [[2.95, 10.25, 10.23], [10.25, 1.69, 5.78], [0.96, 7.51, 1.59], [6.95, 7.69, 9.21], [10.54, 7.7, 7.11], [6.76, 1.29, 8.59], [5.72, 10.13, 3.65], [0.2, 2.27, 9.89], [1.67, 3.9, 2.25], [3.75, 2.99, 9.71], [2.9, 7.49, 8.06], [5.85, 2.9, 2.82], [7.93, 7.09, 2.24]]}}, "density": {"method": "The volume that VASP's r²SCAN+rVV10 gave after the learned potential's quench.", "known_error": "It was 4% from the measured density (root mean square) in 45 oxide glasses and dense films.", "g_per_cm3": 5.25}, "thermal_conductivity": {"method": "Calculated by the harmonic theory of Allen and Feldman, in r²SCAN+rVV10 without spin, by our plane-wave PAW DFT code. That relaxed the cell's atoms again at its volume, to 0.003 eV/Å, and found its force constants by perturbation theory, at 500 eV and Γ. They were interpolated to 4×4×4 wavevectors, with the long-ranged forces of the Born charges. A mode's diffusivity sums its couplings to the others by the heat flux, and we gave that sum's delta function a Gaussian's standard deviation of 1.2 meV, which is four spacings of the lower half of the modes. The modes have Bose–Einstein statistics, and the structure is frozen at every temperature. Anharmonicity, the long free paths of sound waves, any electrons' heat and a film's interfaces are left out.", "known_error": "It usually reads low, and it failed its check on films. For about 55 bulk oxide glasses at room temperature, it gave a median 0.8 of the measured value, and 0.65 to 1.1 for eight in ten. About a quarter of those were measured as diffusivities, which we multiplied by our own heat capacities. For 19 oxide and nitride films the median was 0.8 too, but that range was 0.5 to 1.6, and it predicted the changes between one laboratory's films no better than assuming none. In–Zn and In–Ga–Zn oxides read 0.45 to 0.75, and no oxide of Hf or Zr could be checked. Other temperatures are nearly unchecked, and the cold values can be much lower still, as Si₃N₄'s was at 100 K.", "at_300_k_w_per_m_k": 0.717, "along_x_y_and_z_at_300_k_w_per_m_k": [0.811, 0.654, 0.687], "by_temperature_w_per_m_k": {"100 K": 0.366, "150 K": 0.498, "200 K": 0.595, "250 K": 0.666, "300 K": 0.717, "400 K": 0.784, "500 K": 0.823, "600 K": 0.846}}, "dielectric_response": {"method": "Perturbation theory in r²SCAN+rVV10 by our DFT code, on a shifted 2×2×2 mesh, with the ions' part from the harmonic modes at Γ. One soft mode can dominate that part in a cell.", "known_error": "These weren't themselves checked against measurements. In 356 oxide cells both constants were a median 2% above those of a method in VASP, whose static constant erred by about 25% against measured oxides. That one was 1.6 to 1.8 times too high for five of nine films with much La or Zr, and only 0.4 to 0.6 of the four highest measured constants, those of Nb₂O₅, SrTa₂O₆, LaLuO₃ and a bismuth borate.", "electronic_dielectric_constant": 3.24, "static_dielectric_constant": 12.4, "mean_born_charges_e": {"Al": 2.63, "Hf": 4.4, "O": -2.06, "Sr": 2.5}}, "run_times": ["r²SCAN+rVV10 relaxation, perturbation theory with a field and Allen–Feldman sums in our DFT code (98 atoms): 499 s on 16 vCPUs (AMD EPYC)."]}